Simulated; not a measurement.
{"property": "how strain changes a hop's barrier", "host": "zinc-blende BN", "formula": "BN", "defect": "an interstitial C", "symbol": "C_i", "method": "Plane-wave PAW DFT, in a supercell of 256 sites with one k-point away from Γ, Gaussian smearing of 0.01 eV and no symmetry, at 0 K and without vibrations, dispersion or spin–orbit coupling. The starts are the lowest form and the highest saddle of the lowest path for long-range travel that a search with elastic bands had found in r²SCAN, without strain and with an older build. r²SCAN relaxed the atoms to 0.005 eV/Å without strain, and to 0.01 at each strain of the series. The saddle, to twice those forces, came from a minimum-mode search that tested its curvature and order once but not its ends, and was mostly followed by relaxations across that mode and our own Newton steps along it. HSE06 and PBEsol each moved the atoms again, without strain. Each method has its own lattice and elastic constants, and its cutoff's middle is 570 eV in r²SCAN, 510 eV in HSE06 and 510 eV in PBEsol. Each relaxed cell was searched for lower electronic states. A strained one starts from the unstrained structure and magnetic order, so another form may come lower under strain. Dipoles come from the stress less the perfect supercell's, averaged over the defect's own symmetry.", "known_error": "This kind missed its check against measurements. The main methods missed five measured migration volumes, all small, by 93% of their mean size on average. Only one was in a host with a gap, germanium, where r²SCAN has the right sign but over twice the size. No saddle's anisotropy was checked. A migration volume can depend on the supercell's size, mostly in oxides and Ge. In r²SCAN a larger supercell changed 13 of 77 migration volumes by over 10% and 0.5 Å³, with a median of 19% among those. Ten of them were among the 32 in oxides, and two among the five in Ge.", "definitions": "Strain and stress are positive in tension. The conventional cell's a lies along x and its b in the plane of x and y, and tensors are listed as xx, yy, zz, yz, xz and xy. The elastic dipole is minus the formation energy's slope in the strain, with the atoms' chemical potentials fixed. The relaxation volume is that energy's slope in the pressure, where 1 Å³ is 6.24 meV/GPa. It's the crystal's change of volume at a fixed number of sites. An atom's listed neighbours are only its nearest, and may leave out bonds that are over about a tenth longer. The barrier is the saddle's energy over the lowest form's, which needn't lie beside it, and leaves out the defect's formation. The migration dipole is the saddle's less the mean over the lowest form's orientations, and a positive migration volume means that pressure raises the barrier. Under biaxial strain the crystal is a film on the named plane with a free face, and under uniaxial stress a bar along the named direction with free sides, both by linear elasticity. Slopes are for the printed orientation under each equivalent plane or direction. The series takes at each sign the one that lowers the energy most, as if the defect could turn, and does so for the form and the saddle separately, so it gives the easiest copy of this hop, which needn't be enough for long-range travel. The barrier's slopes hold only while a strain splits the lowest form's orientations by less than kT.", "notes": ["Another path's top lay within 0.15 eV of this saddle, and could come lower under strain.", "This charge needn't be the stable one at a given Fermi level.", "At some strains the program doubted the state or energy of the lowest form (replaced_spins)."], "host_crystal": {"space_group": "F-43m", "a_b_c_Å": {"r²SCAN": [3.61, 3.61, 3.61], "HSE06": [3.596, 3.596, 3.596], "PBEsol": [3.606, 3.606, 3.606]}, "volume_per_atom_Å3": {"r²SCAN": 5.88, "HSE06": 5.81, "PBEsol": 5.86}, "bulk_modulus_GPa": {"r²SCAN": 390, "HSE06": 404, "PBEsol": 386}, "elastic_constants_in_r²SCAN_GPa": {"C11": 823, "C12": 174, "C44": 467}, "band_gap_eV": {"r²SCAN": 5.0, "HSE06": 5.8, "PBEsol": 4.29}, "gap_under_pressure_meV_per_GPa": {"r²SCAN": 3.3, "HSE06": 3.3, "PBEsol": 2.7}}, "lowest_form": {"charge": 0, "net_spin_μB": 0, "structure_in_r²SCAN": {"point_group_within_0.04_Å": "2", "in_words": "One C has 1 N at 1.26 Å and 2 B at 1.48 Å, and lies 0.61 Å from a site of N, which in the perfect crystal has 4 neighbours at a mean 1.56 Å. One N has 1 C at 1.26 Å and 2 B at 1.43 Å, and lies 0.65 Å from a site of N, which in the perfect crystal has 4 neighbours at a mean 1.56 Å.", "nearest_atoms_Å": ["N 0.00 -0.63 0.00", "C 0.00 0.63 0.00", "B -0.99 -1.10 0.91", "B 0.99 -1.10 -0.91", "B 1.03 1.15 0.92", "B -1.03 1.15 -0.92"]}, "Bader_charges_and_volumes_in_r²SCAN": "C -0.46 e and 6.9 Å³; N -1.99 e and 8.5 Å³; the perfect host's B +2.26 e and 1.5 Å³; the perfect host's N -2.26 e and 10.3 Å³", "elastic_dipole_eV": {"r²SCAN": [28.1, 44.8, 12.3, 0.0, 0.1, 0.0], "HSE06": [28.4, 44.9, 12.4, 0.0, 0.0, 0.0], "PBEsol": [28.2, 42.6, 10.8, 0.0, 0.2, 0.0]}, "relaxation_volume_Å3": {"r²SCAN": 11.7, "HSE06": 11.3, "PBEsol": 11.3}}, "saddle": {"charge": 0, "net_spin_μB": 0, "structure_in_r²SCAN": {"point_group_within_0.04_Å": "1", "in_words": "One C has 1 N at 1.30 Å and 3 B at 1.54 to 1.61 Å, and lies 0.33 Å from a site of N, which in the perfect crystal has 4 neighbours at a mean 1.56 Å. One B has 3 N at 1.31 to 1.48 Å, and lies 0.53 Å from a site of B, which in the perfect crystal has 4 neighbours at a mean 1.56 Å. One N lies between the sites, with 1 C at 1.30 Å and 1 B at 1.31 Å.", "nearest_atoms_Å": ["C 0.57 -0.72 0.76", "B -0.61 0.93 -0.44", "N 0.04 -0.21 -0.32", "N -1.44 1.47 0.63", "N 0.42 1.59 -1.28", "B -0.48 -1.45 1.62", "B 1.45 -1.52 -0.23", "B 1.34 0.43 1.57"]}, "Bader_charges_and_volumes_in_r²SCAN": "C -1.20 e and 8.3 Å³; B +2.27 e and 1.5 Å³; N -1.39 e and 7.5 Å³", "elastic_dipole_eV": {"r²SCAN": [23.9, 40.8, 20.0, -10.2, 2.9, -11.1], "HSE06": [23.7, 40.2, 20.0, -10.9, 2.4, -11.9], "PBEsol": [22.6, 38.9, 19.0, -9.6, 2.1, -10.6]}, "relaxation_volume_Å3": {"r²SCAN": 11.6, "HSE06": 11.1, "PBEsol": 11.1}}, "hop": {"largest_moves_between_its_ends": "N by (-0.6, 0.2, -0.8) Å", "barrier_eV": {"r²SCAN": 1.83, "HSE06": 1.91, "PBEsol": 1.63}, "migration_dipole_eV": {"r²SCAN": [-4.5, 12.4, -8.4, -10.2, 2.9, -11.1], "HSE06": [-4.9, 11.6, -8.5, -10.9, 2.4, -11.9], "PBEsol": [-4.6, 11.7, -8.2, -9.6, 2.1, -10.6]}, "migration_volume_Å3": {"r²SCAN": -0.1, "HSE06": -0.2, "PBEsol": -0.2}, "slopes_of_the_barrier": {"meV_per_%_of_biaxial_strain": {"(0 0 1)": {"r²SCAN": -114, "HSE06": -105, "PBEsol": -108}, "(0 1 0)": {"r²SCAN": 181, "HSE06": 185, "PBEsol": 182}, "(1 0 0)": {"r²SCAN": -59, "HSE06": -52, "PBEsol": -56}}, "meV_per_%_of_strain_under_uniaxial_stress": {"[1 1 0]": {"r²SCAN": 53, "HSE06": 64, "PBEsol": 50}, "[1 -1 0]": {"r²SCAN": -168, "HSE06": -171, "PBEsol": -159}, "[1 0 -1]": {"r²SCAN": 120, "HSE06": 117, "PBEsol": 112}, "[0 1 1]": {"r²SCAN": 71, "HSE06": 81, "PBEsol": 67}, "[0 1 -1]": {"r²SCAN": -131, "HSE06": -134, "PBEsol": -123}, "[1 0 1]": {"r²SCAN": 62, "HSE06": 70, "PBEsol": 72}}}, "classical_rates_with_an_assumed_prefactor_of_1e13_per_s": {"at_400_°C": {"log10_of_hops_per_s": {"r²SCAN": -0.7, "HSE06": -1.3, "PBEsol": 0.8}, "factor_at_1_GPa_of_pressure": {"r²SCAN": 1.0, "HSE06": 1.0, "PBEsol": 1.0}, "range_of_the_methods_in_decades": 2.1}}}, "agreement_of_the_methods": "Each of the defect's volumes and slopes has 3 methods. Of the 11 that aren't close to zero, they agree on every sign, and their range is a median 8% of the largest size.", "series_in_r²SCAN": {"hydrostatic_pressure": {"volume_change_%": [-1.5, 0.0, 1.5], "pressure_GPa": [6.04, 0.0, -5.69], "lowest_form": {"change_in_formation_energy_meV": [432, 0, -421], "mean_distance_from_C_to_its_1_nearest_N_Å": [1.256, 1.26, 1.263]}, "saddle": {"change_in_formation_energy_meV": [428, 0, -419], "mean_distance_from_C_to_its_1_nearest_N_Å": [1.302, 1.304, 1.306]}, "barrier_eV": [1.826, 1.83, 1.831]}, "biaxial_strain_on_(0 0 1)_unless_another_is_named": {"strain_%": [-2.0, -1.0, 0.0, 1.0, 2.0], "stress_GPa": [-19.91, -9.59, 0.0, 8.9, 17.17], "volume_change_per_unit_strain": 1.58, "lowest_form": {"plane": ["(0 1 0)", "(0 1 0)", null, "(0 0 1)", "(0 0 1)"], "change_in_formation_energy_meV": [429, 214, 0, -674, -1337], "mean_distance_from_C_to_its_1_nearest_N_Å": [1.253, 1.256, 1.26, 1.262, 1.264]}, "saddle": {"plane": ["(0 1 0)", "(0 1 0)", null, "(0 0 1)", "(0 0 1)"], "change_in_formation_energy_meV": [564, 274, 0, -558, -1108], "mean_distance_from_C_to_its_1_nearest_N_Å": [1.279, 1.291, 1.304, 1.303, 1.302]}, "barrier_eV": [1.964, 1.889, 1.83, 1.946, 2.058]}, "uniaxial_stress_along_[1 1 0]_unless_another_is_named": {"strain_%": [-1.0, 0.0, 1.0], "stress_GPa": [-9.6, 0.0, 8.99], "volume_change_per_unit_strain": 0.79, "lowest_form": {"direction": ["[1 0 -1]", null, "[1 1 0]"], "change_in_formation_energy_meV": [106, 0, -342], "mean_distance_from_C_to_its_1_nearest_N_Å": [1.258, 1.26, 1.261]}, "saddle": {"direction": ["[1 0 -1]", null, "[1 -1 0]"], "change_in_formation_energy_meV": [106, 0, -389], "mean_distance_from_C_to_its_1_nearest_N_Å": [1.302, 1.304, 1.309]}, "barrier_eV": [1.829, 1.83, 1.782]}}, "run_times": ["r²SCAN relaxation and search for lower states of the perfect supercell, in the DFT code (256 atoms): 100 s on 8 vCPUs (AMD EPYC).", "r²SCAN relaxation and search for lower states, in the DFT code (257 atoms): 591 s on 8 vCPUs (AMD EPYC).", "r²SCAN relaxations and searches for lower states under strain of the perfect supercell, in the DFT code, 6 runs (256 atoms): 153 to 380 s each on 8 vCPUs (AMD EPYC).", "r²SCAN relaxations and searches for lower states under strain, in the DFT code (257 atoms): 3,867 s on 8 vCPUs (AMD EPYC).", "r²SCAN saddle search and search for lower states, in the DFT code (257 atoms): 944 s on 8 vCPUs (AMD EPYC).", "r²SCAN saddle searches and searches for lower states under strain, in the DFT code (257 atoms): 2,153 s on 8 vCPUs (AMD EPYC).", "HSE06 relaxation and search for lower states of the perfect supercell, in the DFT code (256 atoms): 29 s on one H200.", "HSE06 relaxation and search for lower states, in the DFT code (257 atoms): 43 s on one H200.", "HSE06 saddle search and search for lower states, in the DFT code (257 atoms): 94 s on one H200.", "PBEsol relaxation and search for lower states of the perfect supercell, in the DFT code (256 atoms): 63 s on 8 vCPUs (AMD EPYC).", "PBEsol relaxation and search for lower states, in the DFT code (257 atoms): 148 s on 8 vCPUs (AMD EPYC).", "PBEsol saddle search and search for lower states, in the DFT code (257 atoms): 142 s on 8 vCPUs (AMD EPYC)."]}